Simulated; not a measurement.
{"formula": "Cd4OS3", "space_group": "Pmn2_1", "property": "surface energy and band edges", "of": {"face": "(1 0 0)", "terminations": ["Cd2OS, with Cd at 1.83 Å beneath it as cut", "Cd, with 2 S at 0.17 Å beneath it as cut"]}, "method": {"name": "r²SCAN on a slab, with HSE06 for the band edges that are marked so", "program": "dft", "known_error": "In our tests on ten faces, ionisation energies were on average 0.4 eV off in HSE06 and 0.8 in r²SCAN, and up to 1.1 and 1.7 too low (MgO), and seven faces' affinities 0.3 and 0.4 eV off on average, and up to 0.9 and 1.2; the surface energy is untested."}, "notes": ["The cut breaks 6.6 Cd–S (2.52 to 2.56 Å) and 2.2 Cd–O (2.21 Å) bonds per nm², for the two new faces together.", "The slab's two sides differ, so its energy and stress are their means, and any pair of numbers is in the order of the terminations.", "The slab is bare and stoichiometric. A learned potential (PET-OMat) chose its cut and starting positions, from which r²SCAN relaxed it, with its middle held. A reconstruction may have been missed.", "The remaining notes are on the crystal's structure and ground state.", "The gap of an oxide of Zn, Cd, In or tetravalent Sn in r²SCAN is often half the real one."], "values": {"mean_surface_energy_J_per_m2": 0.49, "ionisation_energy_eV": [5.91, 6.51], "electron_affinity_eV": [4.77, 5.37], "ionisation_energy_hse06_eV": [6.32, 6.93], "electron_affinity_hse06_eV": [4.55, 5.16], "mean_tensile_surface_stress_averaged_over_directions_N_per_m": 0.0, "outer_atoms_move_out_from_slab_middle_A": [{"Cd": -0.33, "O": -0.25, "S": 0.21}, {"Cd": -0.56}]}, "structure": {"cell": {"a": 8.03, "b": 6.96, "c": 6.507}, "sites": [["Cd", "2a", 0, 0.1262, 0], ["Cd", "2a", 0, 0.8214, 0.4485], ["Cd", "4b", 0.2285, 0.6793, 0.0023], ["O", "2a", 0, 0.8263, 0.1096], ["S", "2a", 0, 0.1543, 0.6091], ["S", "4b", 0.2465, 0.3294, 0.1117]], "relaxed_in": "r²SCAN", "starting_structure": "a calculated one from the Alexandria database", "slab": {"atoms": 48, "thickness_A": 24.1, "surface_cell": {"a": 6.51, "b": 6.96, "gamma": 90.0}}}, "ground_state": {"method": "r²SCAN", "program": "dft", "energy_above_hull_meV_per_atom": 37, "magnetic_order": "none"}, "run_times": {"this_property": ["The learned potential PET-OMat, first guess at the structure, which DFT may not use (16 atoms): 8 s on 4 vCPUs (Intel Xeon).", "The learned potential PET-OMat, screening and relaxations of candidate slabs, 3 runs (at most 128 atoms): from 35 s (1 face) to 8.2 min (13 faces) on 16 vCPUs, summing to 9.7 min.", "r²SCAN relaxation in a fixed cell, 2 runs (32 atoms, 6 k-points, cell with vacuum, 4 steps): 58 to 84 s each on 4 vCPUs (Intel Xeon 6975P-C).", "r²SCAN single point, 5 runs: from 11 s (16 atoms, 48 k-points) to 73 s (32 atoms, 8 k-points, cell with vacuum) on 4 vCPUs, summing to 3.0 min.", "r²SCAN relaxation in a fixed cell, 8 runs (cell with vacuum): from 15 s (32 atoms, 9 k-points, 4 steps) to 44 s (48 atoms, 9 k-points, 5 steps) on 16 vCPUs (AMD EPYC), summing to 3.4 min.", "r²SCAN single point, 7 runs (cell with vacuum): from 20 s (32 atoms, 12 k-points) to 32 s (48 atoms, 12 k-points) on 16 vCPUs (AMD EPYC), summing to 3.1 min.", "r²SCAN single point, 7 runs (32 atoms, cell with vacuum): from 14 s (4 k-points) to 33 s (12 k-points) on 4 vCPUs (AMD EPYC), summing to 2.5 min.", "r²SCAN single point with band energies, 5 runs (48 atoms, cell with vacuum): from 51 s (8 k-points, bands at 14 k-points) to 63 s (12 k-points, bands at 20 k-points) on 16 vCPUs (AMD EPYC), summing to 4.6 min.", "r²SCAN single point with band energies, 2 runs (16 atoms, bands at 1 k-point): 9 s (24 k-points) and 26 s (54 k-points) on 4 vCPUs (AMD EPYC).", "HSE06 single point, 6 runs: from 33 s (16 atoms, 54 k-points) to 62 s (32 atoms, 4 k-points, cell with vacuum) on 16 vCPUs (AMD EPYC), summing to 4.7 min.", "Together these used 7.4 vCPU-hours.", "These runs were for 5 cuts of its faces together."]}}